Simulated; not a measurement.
{"formula": "Mo3PtB3", "space_group": "Cmcm", "property": "electric field gradients and quadrupole couplings", "method": {"name": "r²SCAN", "program": "dft", "known_error": "These runs use's own PAW data, which differ from the ground state's."}, "notes": ["The gradients are for atoms at rest. Vzz is the tensor's principal value of largest size. A coupling is the size of eQVzz/h, for the isotope's tabulated quadrupole moment Q (Stone, IAEA, INDC(NDS)-0833, 2021). A site's number counts its element's sites in the structure's order.", "Spin–orbit coupling is left out, which can move the gradients at and beside Pt. In our tests it moved some heavy elements' by next to nothing, and Bi's in Bi₂Se₃ by over half.", "We haven't compared a gradient at Pt with measurement, so the known error doesn't cover it."], "structure": {"cell": {"a": 3.209, "b": 8.684, "c": 11.197}, "sites": [["Mo", "4c", 0, 0.0024, 0.25], ["Mo", "8f", 0, 0.2824, 0.6178], ["Pt", "4a", 0, 0, 0], ["B", "4c", 0, 0.2961, 0.25], ["B", "8f", 0, 0.4061, 0.1135]], "relaxed_in": "r²SCAN", "starting_structure": "a calculated one from the Open Quantum Materials Database"}, "values": {"sites": {"Mo1": {"Vzz_1e21_V_per_m2": 0.55, "asymmetry": 0.24, "isotope": "95Mo", "quadrupole_coupling_size_MHz": 0.294, "highest_NQR_line_MHz": 0.087}, "Mo2": {"Vzz_1e21_V_per_m2": 2.55, "asymmetry": 0.35, "isotope": "95Mo", "quadrupole_coupling_size_MHz": 1.36, "highest_NQR_line_MHz": 0.398}, "Pt": {"Vzz_1e21_V_per_m2": 8.4, "asymmetry": 0.09, "Vzz_axis": "along a"}, "B1": {"Vzz_1e21_V_per_m2": 0.32, "asymmetry": 0.28, "isotope": "11B", "quadrupole_coupling_size_MHz": 0.31, "highest_NQR_line_MHz": 0.157}, "B2": {"Vzz_1e21_V_per_m2": -0.38, "asymmetry": 0.77, "isotope": "11B", "quadrupole_coupling_size_MHz": 0.374, "highest_NQR_line_MHz": 0.205}}}, "ground_state": {"method": "r²SCAN", "program": "dft", "energy_above_hull_meV_per_atom": 66, "magnetic_order": "none"}, "notes_on_the_results": {"notes": ["By Löwdin's projections in the DFT code, Pt's d orbitals hold 8.69 electrons, and dxy + dx²−y² − (dxz + dyz)/2 − dz² is −0.02, with z along the axis of Vzz. These counts move charge from anions to cations, so they compare only between sites with like neighbours, and to about 0.03 electron. A positive imbalance makes Vzz more positive, but uneven p orbitals, which aren't counted, often outweigh it.", "The gradient at Pt is what is left of large parts that cancel.", "At Mo1, Mo2, B1 and B2, a coarser mesh of k-points may change the gradient by up to a quarter, or by 0.04 × 10²¹ V/m² where it is small."]}, "run_times": {"this_property": ["r²SCAN single point with electric field gradients (14 atoms, 1,200 k-points): 61 s on 4 vCPUs (Intel Xeon).", "r²SCAN single point with electric field gradients on a coarser k-mesh as a check (14 atoms, 576 k-points): 21 s on 4 vCPUs (Intel Xeon).", "r²SCAN single point (14 atoms, 576 k-points): 11 s on 16 vCPUs (AMD EPYC).", "Together these used 8.4 vCPU-minutes."]}}